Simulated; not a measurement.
{"formula": "Ag2Au6Sb", "space_group": "C2/m", "property": "orbital make-up of the electronic states", "method": {"name": "r²SCAN, with Löwdin's projections of the states", "program": "our DFT code", "known_error": "In our tests on 61 crystals, our DFT code and VASP agreed within 0.05 eV on a centre and 1 point on a share nine times in ten, but another choice of orbitals often changes a share by 10 to 60% of itself, and typically moves a centre by 0.1 eV, or by 0.3 for an early metal's d and 0.7 for a metal's p."}, "notes": ["Our DFT code projects the states on free atoms' orbitals, made orthogonal by Löwdin's method, and our own script averages over energy, so counts and shares are approximate.", "A shell's centre is the mean energy of the middle 80% of its filled states, over all its element's atoms, and its marks are the means around their 10% and 90% points. Its count includes its share of the bonds, so a formally empty shell has one too.", "Energies are from the Fermi level, and states are counted down to −12 eV, or −17 for Sb 5s and Sb 5p. A shell may have gaps between its marks, so its centre is a mean and needn't be a level. Weight in a distant band can pull a mark far out, and the centre too.", "Densities of states are of both spins, and are converged to about 5%, except beside narrow peaks and in dips. Those at the Fermi level are averaged over about 0.1 eV, so beside a steep edge they take in its tail.", "These states are calculated without spin–orbit coupling, which would split Au 5d and Sb 5p."], "caution": "Some of these results are doubtful; see the notes after them.", "values": {"filled_shells": {"Ag 4d": {"electrons_per_atom": 9.9, "centre_eV": -4.52, "lower_mark_eV": -6.0, "upper_mark_eV": -3.1}, "Au 5d": {"electrons_per_atom": 9.8, "centre_eV": -4.3, "lower_mark_eV": -6.0, "upper_mark_eV": -2.4}, "Sb 5s": {"electrons_per_atom": 1.9, "centre_eV": -9.29, "lower_mark_eV": -11.1, "upper_mark_eV": -2.2}, "Sb 5p": {"electrons_per_atom": 3.5, "centre_eV": -4.01, "lower_mark_eV": -7.2, "upper_mark_eV": -0.6}}, "states_at_the_fermi_level_per_eV_per_atom": 0.34, "mean_states_per_eV_per_atom_in_ranges_from_the_fermi_level": {"−1.5 to 0 eV": 0.32, "−0.3 to 0 eV": 0.3, "0 to 0.3 eV": 0.3, "0 to 1.5 eV": 0.26}, "shares_at_the_fermi_level_percent": {"Sb 5p": 19, "Au 5d": 18, "Ag 4d": 4, "Sb 5s": 3, "the rest": 56}, "states_at_the_fermi_level_per_eV_per_atom_of_its_element": {"Ag 4d": 0.059, "Au 5d": 0.091, "Sb 5s": 0.093, "Sb 5p": 0.59}}, "structure": {"cell": {"a": 7.482, "b": 8.167, "c": 5.598, "beta": 99.83}, "sites": [["Ag", "4i", 0.3383, 0, 0.8373], ["Au", "4g", 0, 0.1707, 0], ["Au", "8j", 0.1657, 0.3329, 0.6698], ["Sb", "2c", 0, 0, 0.5]], "relaxed_in": "r²SCAN", "starting_structure": "a calculated one from the Alexandria database"}, "ground_state": {"method": "r²SCAN", "program": "our DFT code", "energy_above_hull_meV_per_atom": 109, "magnetic_order": "none"}, "notes_on_the_results": {"notes": ["Within 1.5 eV of the Fermi level the density of states, per eV and atom and averaged over about 0.1 eV, is highest (0.38) at −1.20 eV. Within 1.5 eV of the Fermi level it is lowest (0.20) at +0.35 eV.", "The rest of the states lies in shells that aren't named, such as most elements' outer s, or in no orbital, as between the atoms. At the Fermi level it is so large that the named shells are a poor description. Most metals' empty p shells aren't projected on, so their neighbours' counts and shares take in part of that weight."]}, "run_times": {"this_property": ["Our DFT code, r²SCAN single point with density of states (9 atoms, 7×7×7 k-mesh, 12×12×12 k-mesh for the density of states): 36 s on 16 vCPUs (AMD EPYC)."]}}